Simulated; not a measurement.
{"formula": "BaGe(BO3)2", "space_group": "R-3", "property": "band gap", "method": {"name": "HSE06, without phonons or spin–orbit coupling, but for the values that name the coupling", "program": "dft"}, "notes": ["HSE06's band edges were sought on its k-mesh, at points where the ground state's bands lie at or near their edges, and where its own levels pointed to a narrower gap. So a place that symmetry doesn't fix is usually taken from those bands, and is only rough.", "Coordinates of k are in the reciprocal axes of the conventional cell."], "values": {"band_gap_eV": 6.14, "gap_type": "indirect", "valence_top_at": "near k = (0, 0.3, 0.6)", "conduction_bottom_at": "zone-boundary point k = (0, 0, 1.5)", "least_direct_gap_eV": 6.39, "least_direct_gap_at": "zone-boundary point k = (0, 0, 1.5)", "band_gap_with_spin_orbit_eV": 6.14}, "structure": {"cell": {"a": 4.852, "c": 17.273}, "sites": [["Ba", "3a", 0, 0, 0], ["Ge", "3b", 0, 0, 0.5], ["B", "6c", 0, 0, 0.2253], ["O", "18f", 0.0193, 0.4318, 0.8974]], "relaxed_in": "r²SCAN", "starting_structure": "a calculated one from the Open Quantum Materials Database"}, "ground_state": {"method": "r²SCAN", "program": "dft", "energy_above_hull_meV_per_atom": 30, "band_gap_eV": 4.97, "magnetic_order": "none"}, "notes_on_the_results": {"notes": ["Spin–orbit coupling doesn't change the gap in r²SCAN on this structure, and so is taken not to change HSE06's."], "on_the_method": {"known_error": "In our tests on 19 crystals other than halides to which it gave over 6 eV, HSE06 missed the measured gap, mostly an edge of absorption, by 0.65 eV on average, and was usually too narrow."}}, "run_times": {"this_property": ["HSE06 single point with band energies (10 atoms, 50 k-points, bands at 3 k-points): 11 s on 16 vCPUs (AMD EPYC).", "r²SCAN+SOC single point with band energies (10 atoms, 81 k-points, with a search for the band edges over many further k-points): 20 s on 16 vCPUs (AMD EPYC).", "Together these used 8.3 vCPU-minutes.", "Of these, the runs added for a study of the band edges with spin–orbit coupling (methods run: r²SCAN+SOC) used 5.3 vCPU-minutes.", "A calculation may also rest on runs that weren't added for it."]}}